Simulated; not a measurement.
{"formula": "Ir2InGa2", "space_group": "P4/mbm", "property": "relaxed structure and formation energy", "method": {"name": "r²SCAN", "program": "our DFT code", "known_error": "On alloys and other crystals with few anions or none in our tests, it missed measured formation enthalpies by 0.05 eV per atom and volumes by 1.5% on average. Its competing phases and elements may have used any of our builds. Put on one zero, their energies agreed within 0.13 meV per atom in nine of ten, but about one magnetic run in fifty ended in another state."}, "notes": ["A learned potential took the relaxation's first steps, and DFT finished it. No distortion of lower symmetry was looked for, except any that an order of spins or orbitals brings, so the crystal may be unstable against one.", "The values with spin–orbit coupling rest on a further run, with no atom moved. All the others leave it out. In our tests on six compounds, our DFT code and VASP differed by 0.01 eV per atom on average in the coupling's effect on the formation energy.", "The hull is built from a list of measured and predicted phases of these elements, in the same method. Most of those were relaxed by a learned potential and then loosely by DFT, which in a few left the potential's cell as it was.", "In our tests the cohesive energies of 22 transition metals missed by 0.4 eV per atom on average, and a compound carries its elements' errors in proportion.", "The states at the Fermi level are averaged over about 0.1 eV.", "The formation energy is relative to fcc Ir, tetragonal In and α-Ga.", "Our list of phases has no other structure of this formula, so none was compared."], "values": {"formation_energy_eV_per_atom": -0.336, "energy_above_hull_meV_per_atom": 99, "cohesive_energy_eV_per_atom": 4.8, "band_gap_eV": 0.0, "states_at_fermi_level_per_eV_per_atom": 0.25, "unenhanced_sommerfeld_coefficient_mJ_per_K2_per_mol_of_atoms": 0.59, "density_g_per_cm3": 13.32, "volume_Å3_per_atom": 15.93, "magnetic_order": "none", "formation_energy_with_spin_orbit_eV_per_atom": -0.311, "band_gap_with_spin_orbit_eV": 0.0, "states_at_fermi_level_with_spin_orbit_per_eV_per_atom": 0.28, "dimensions_of_bonding": 3, "is_polar": false, "nearest_neighbours_Å": {"Ir–Ga": 2.59, "Ir–In": 2.79}, "neighbours": {"Ir": "6 Ga (2 at 2.59 and 4 at 2.63 Å), 2 In at 2.79 Å and 2 Ir at 2.95 Å", "In": "4 Ir at 2.79 Å, 2 In at 2.95 Å and 8 Ga at 3.19 Å", "Ga": "6 Ir (2 at 2.59 and 4 at 2.63 Å), 3 Ga (2 at 2.95 and 1 at 2.98 Å) and 4 In at 3.19 Å"}, "lowest_mixture_of_other_formulas": [{"formula": "Ir2In2Ga", "space_group": "Immm", "share_of_atoms": 0.5, "formation_energy_eV_per_atom": -0.368, "structure_is_from": "Alexandria"}, {"formula": "Ir3Ga5", "space_group": "P-4n2", "share_of_atoms": 0.4, "formation_energy_eV_per_atom": -0.517, "structure_is_from": "the Materials Project"}, {"formula": "IrGa", "space_group": "C2/m", "share_of_atoms": 0.1, "formation_energy_eV_per_atom": -0.441, "structure_is_by_analogy": true}], "energy_above_that_mixture_meV_per_atom": 99}, "structure": {"cell": {"a": 7.343, "c": 2.954}, "sites": [["Ir", "4g", 0.1522, 0.6522, 0], ["In", "2a", 0, 0, 0], ["Ga", "4h", 0.3567, 0.8567, 0.5]], "relaxed_in": "r²SCAN", "before_relaxation": {"source": "a calculated one from the Alexandria database", "space_group": "P4/mbm", "cell": {"a": 7.426, "c": 2.977}, "sites": [["Ir", "4g", 0.1507, 0.6507, 0], ["In", "2a", 0, 0, 0], ["Ga", "4h", 0.3551, 0.8551, 0.5]]}}, "notes_on_the_results": {"notes": ["The IrGa in the mixture lies 11 meV per atom below a measured form, which is in space group Pm-3m (COD 1523837).", "No lower state came from starting with parallel spins."]}, "run_times": {"relaxation_and_ground_state": ["The learned potential PET-MAD, first guess at the structure, which DFT may not use (10 atoms): 14 s on 4 vCPUs (AMD EPYC).", "Our DFT code, r²SCAN single point, 5 runs (10 atoms): from 7 s (72 k-points, spin-polarised) to 13 s (550 k-points) on 4 vCPUs, summing to 54 s.", "Our DFT code, r²SCAN relaxation (10 atoms, 252 k-points, 5 steps): 39 s on 4 vCPUs (Intel Xeon).", "Our DFT code, r²SCAN single point with band energies (10 atoms, 288 k-points, bands at 158 k-points): 9 s on 16 vCPUs (AMD EPYC).", "Our DFT code, r²SCAN single point with density of states (10 atoms, 108 k-points, 864-point k-mesh for the density of states): 27 s on 4 vCPUs (Intel Xeon).", "Our DFT code, r²SCAN+SOC single point with density of states (10 atoms, 108 k-points, 864-point k-mesh for the density of states): 26 s on 16 vCPUs (AMD EPYC).", "Together these used 18 vCPU-minutes."]}}